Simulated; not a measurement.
{"formula": "BaTlInAs2", "space_group": "C2/m", "property": "orbital make-up of the electronic states", "method": {"name": "r²SCAN+rVV10, with Löwdin's projections of the states", "program": "our DFT code", "known_error": "In our tests on 61 crystals, our DFT code and VASP agreed within 0.05 eV on a centre and 1 point on a share nine times in ten, but another choice of orbitals often changes a share by 10 to 60% of itself, and typically moves a centre by 0.1 eV, or by 0.3 for an early metal's d and 0.7 for a metal's p."}, "notes": ["Our DFT code projects the states on free atoms' orbitals, made orthogonal by Löwdin's method, and our own script averages over energy, so counts and shares are approximate.", "A shell's centre is the mean energy of the middle 80% of its filled states, over all its element's atoms, and its marks are the means around their 10% and 90% points. Its count includes its share of the bonds, so a formally empty shell has one too.", "Energies are from the valence-band top, and states are counted down to −17 eV. A shell may have gaps between its marks, so its centre is a mean and needn't be a level. Weight in a distant band can pull a mark far out, and the centre too.", "The shares of the highest filled and the lowest empty state are means over any states that are degenerate with them. Those within 0.3 eV can differ, since a flatter band nearby can outweigh that state.", "The rest of the states lies in shells that aren't named, such as most elements' outer s, or in no orbital, as between the atoms. Most metals' empty p shells aren't projected on, so their neighbours' counts and shares take in part of that weight.", "The empty d shell of Ba is projected on for the shares, and not for the counts.", "The d shell of Ba is wide enough to take in part of the neighbours' states, so its weight in the filled states can be too high.", "These states are calculated without spin–orbit coupling, which would split Ba 5p, In 5p and Tl 6p."], "caution": "The crystal's structure or ground state is in some doubt; see the notes after the results.", "structure": {"cell": {"a": 16.634, "b": 4.464, "c": 9.57, "beta": 121.69}, "sites": [["Ba", "4i", 0.227, 0, 0.2265], ["Tl", "4i", 0.4337, 0, 0.1058], ["In", "4i", 0.0729, 0, 0.4364], ["As", "4i", 0.1209, 0, 0.7543], ["As", "4i", 0.3641, 0, 0.633]], "relaxed_in": "r²SCAN+rVV10", "starting_structure": "a calculated one from the Alexandria database"}, "values": {"filled_shells": {"Ba 5p": {"electrons_per_atom": 5.9, "centre_eV": -13.85, "lower_mark_eV": -14.0, "upper_mark_eV": -13.1}, "Tl 6s": {"electrons_per_atom": 1.7, "centre_eV": -5.61, "lower_mark_eV": -7.7, "upper_mark_eV": -1.4}, "Tl 6p": {"electrons_per_atom": 1.5, "centre_eV": null, "lower_mark_eV": null, "upper_mark_eV": -0.9}, "In 5s": {"electrons_per_atom": 1.0, "centre_eV": -6.24, "lower_mark_eV": -11.3, "upper_mark_eV": -3.9}, "In 5p": {"electrons_per_atom": 1.7, "centre_eV": null, "lower_mark_eV": null, "upper_mark_eV": -1.8}, "As 4s": {"electrons_per_atom": 1.6, "centre_eV": -10.37, "lower_mark_eV": -12.3, "upper_mark_eV": -6.3}, "As 4p": {"electrons_per_atom": 4.0, "centre_eV": -2.36, "lower_mark_eV": -5.8, "upper_mark_eV": -0.8}}, "shares_within_0.3_eV_of_the_valence_band_top_percent": {"As 4p": 68, "Tl 6s": 10, "Tl 6p": 8, "Ba 5d": 7, "In 5s": 1, "In 5p": 1, "As 4s": 1, "the rest": 4}, "shares_within_0.3_eV_of_the_conduction_band_bottom_percent": {"Tl 6p": 37, "In 5s": 15, "Ba 5d": 12, "As 4p": 10, "In 5p": 9, "As 4s": 8, "Tl 6s": 1, "the rest": 8}, "shares_of_the_highest_filled_state_percent": {"As 4p": 71, "Tl 6s": 11, "Tl 6p": 7, "Ba 5d": 7, "the rest": 4}, "shares_of_the_lowest_empty_state_percent": {"Tl 6p": 37, "In 5s": 17, "In 5p": 11, "Ba 5d": 9, "As 4p": 8, "As 4s": 8, "Tl 6s": 1, "the rest": 10}}, "ground_state": {"method": "r²SCAN+rVV10", "program": "our DFT code", "energy_above_hull_meV_per_atom": 35, "magnetic_order": "none"}, "notes_on_the_results": {"notes": ["Part of Tl 6p lies far down, among the s bands, which pull its lower mark down to −11.2 eV, and can pull its centre too, which comes out at −3.32 eV, so neither is given as a value.", "Part of In 5p lies far down, among the s bands, which pull its lower mark down to −11.3 eV, and can pull its centre too, which comes out at −4.97 eV, so neither is given as a value.", "The highest energy at which Ba 5p holds most of the states is −13.63 eV, and the next band begins 1.45 eV above that.", "The remaining notes are on the crystal's structure and ground state.", "The crystal's relaxation moved far from the starting structure.", "In r²SCAN+rVV10, a gap as narrow as this crystal's is often half the real one, or less."]}, "run_times": {"this_property": ["Our DFT code, r²SCAN+rVV10 single point with density of states, 2 runs (10 atoms, 7×7×7 k-mesh, 14×14×14 k-mesh for the density of states): 3.2 to 3.5 min each on 16 vCPUs (Intel Xeon).", "Of these, the runs added for the analysis of the shells (methods run: r²SCAN+rVV10) used 51 vCPU-minutes.", "Of these, the runs added for the analysis of the band edges (methods run: r²SCAN+rVV10) used 55 vCPU-minutes.", "A calculation may also rest on runs that weren't added for it."]}}